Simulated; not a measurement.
{"molecule": "GeEt", "what": "The cross section and rate for the ionisation of ethylgermanium by electrons, with its polarisability, in the gas", "formula": "C2H5Ge", "ligands": {"Et": "ethyl"}, "about": "Each species is calculated as one molecule in vacuum, in its lowest form found. Molecules are chosen to fill series, and some have never been made.", "series": ["The ions of MEt, in the gas", "The ions of GeX, in the gas", "The ions of GeHₙEt, in the gas", "The ions of GeMeₙEt, in the gas", "The ions of GeEtₙ, in the gas", "The ions of GeEtClₙ, in the gas"], "method": {"structure": "The lowest form found of the neutral, a doublet, from starts that the learned potential OrbMol-v2 proposed. It was relaxed in ωB97X-D3(BJ), in PySCF.", "cross_section": "The binary-encounter-Bethe (BEB) model of Kim and Rudd (Phys. Rev. A 50, 3954), a formula with no fitted constant, on the binding and kinetic energies of Hartree–Fock orbitals from PySCF 2.15.1. Those are in def2-TZVP. The level with the largest share (96%) of the orbital that ωB97X-D3(BJ)'s ion lacks is moved to ωB97M-V's vertical ionisation energy, as is any that lies above that, and the others keep Hartree–Fock's energies, which are often too deep. The rates depend strongly on those levels, so they're rougher than the peak. It's the total over all the ions that a collision gives, but leaves out excitation followed by autoionisation. Orbitals of like energies are listed together. Atoms beyond Ne have that basis uncontracted, and SBKJC core potentials, after Huo and Kim (Chem. Phys. Lett. 319, 576). Ionisation from those cores is left out.", "on_G₀W₀'s_levels": "The same sum, on ωB97X-D3(BJ)'s orbitals in that basis, with their binding energies from PySCF's G₀W₀ (density-fitted, by analytic continuation), and with no level moved. Each estimates a band of the photoelectron spectrum, without spin–orbit coupling, though beyond about 20 eV a real band often breaks up into satellites. Levels that DFT puts deeper than 40 eV only keep DFT's energies, and are marked so. A level's make-up is Löwdin's, in the free atoms' orbitals. Each spin has levels of its own, which only roughly stand for the ion's multiplets.", "dipole_and_polarisability": "ωB97M-V without its VV10 term, in PySCF, with all electrons in x2c-TZVPPall and diffuse functions. The polarisability is the electronic part alone, from the dipole in small static fields."}, "checks_against_measurements": ["On 13 measured peak cross sections of main-group molecules (etchants, CO2 and halides of Si, Ga, Ge and Sn), BEB on Hartree–Fock's levels is off by a mean of 1.54 Å² (20.6%), and it misses the limits that were set beforehand (20% in values, 50% in their differences, and 85% of those with the right sign). Its mean signed error is -9.8%, and its largest is 3.71 Å². Its differences between related molecules are 38% off, and 10 of the 11 that are clearly not zero have the right sign. On those 13, BEB on G₀W₀'s levels is off by 22.7%, and misses the limits too. On 7 more (alcohols, oxides of nitrogen and C2H2), which are too few to judge, the two are off by 12.5% and 20.6%, or 16.1% and 19.5% with a rough value for SiMe4.", "The rates, and the cross sections away from the peak, aren't checked.", "On 240 measured photoelectron bands up to 20 eV, of 50 small closed-shell molecules with no metal (matched in order), G₀W₀ is off by a mean of 0.24 eV (1.6%) and at most 1.0 eV, which passes the limit of 3% that was set beforehand. On 58 measured first bands of closed shells, many with heavy atoms, G₀W₀ is off by a mean of 0.15 eV (1.3%) and at most 0.5 eV, which passes the limit of 3% that was set beforehand. Radicals' aren't checked.", "On 16 measured polarisabilities (of hydrides, halides, three metallocenes and OsO4), ωB97M-V is off by a mean of 0.31 Å³ (3.6%), which passes the limit of 6% that was set beforehand, as do its trends. It had no case like this one, so this counts as unchecked."], "vertical_ionisation_energy_eV": {"ωB97M-V": 6.89, "PBE0-D3(BJ)": 6.99, "r²SCAN-D4": 7.1, "B2GP-PLYP-D3(BJ)": 6.93, "CCSD(T)": 6.99}, "Hartree–Fock_orbitals_[binding_eV,kinetic_eV,electrons]": [[7.2, 11.8, 1, "moved to the ionisation energy"], [9.1, 20.4, 1], [9.4, 22.2, 1], [13.4, 27.5, 2], [13.8, 28.6, 2], [14.5, 25.2, 1], [15.1, 25.2, 1], [16.3, 19.5, 1], [16.3, 23.8, 2], [17.3, 15.6, 1], [22.9, 31.9, 2], [27.6, 33.8, 2], [305.2, 435.9, 4]], "BEB_cross_section_Å²": {"8 eV": 0.317, "10 eV": 1.0, "12 eV": 1.83, "15 eV": 2.99, "20 eV": 5.21, "30 eV": 8.04, "50 eV": 9.88, "70 eV": 9.93, "100 eV": 9.26, "200 eV": 6.93, "500 eV": 3.89, "1000 eV": 2.32}, "its_peak": {"eV": 60, "Å²": 10.0}, "BEB_rate_coefficient_for_Maxwellian_electrons_m³_per_s": {"kT = 2 eV": {"value": 1.1e-15, "with_the_methods'_highest_and_lowest_ionisation_energies": [9.7e-16, 1.1e-15]}, "kT = 3 eV": {"value": 5.3e-15, "with_the_methods'_highest_and_lowest_ionisation_energies": [4.9e-15, 5.3e-15]}, "kT = 5 eV": {"value": 2.3e-14, "with_the_methods'_highest_and_lowest_ionisation_energies": [2.2e-14, 2.3e-14]}, "kT = 10 eV": {"value": 9e-14, "with_the_methods'_highest_and_lowest_ionisation_energies": [8.7e-14, 9e-14]}}, "on_G₀W₀'s_levels": {"G₀W₀_levels_[binding_eV,kinetic_eV,electrons,make-up]": [[7.0, 12.2, 1, "96% Ge 4p"], [9.0, 22.5, 1, "36% Ge 4p, 35% C 2p"], [9.3, 23.3, 1, "39% C 2p, 36% Ge 4p"], [12.7, 28.1, 2, "52% C 2p, 46% H 1s"], [13.1, 29.9, 2, "66% C 2p, 25% H 1s"], [13.8, 25.6, 1, "55% C 2p, 21% H 1s"], [14.2, 25.9, 1, "57% C 2p, 24% H 1s"], [15.3, 24.2, 2, "64% C 2p, 31% H 1s"], [15.4, 17.3, 1, "49% C 2p, 38% Ge 4s"], [15.9, 15.7, 1, "51% Ge 4s, 39% C 2p"], [20.4, 32.4, 2, "38% C 2s, 34% H 1s"], [24.1, 34.4, 2, "60% C 2s, 29% H 1s"], [279.2, 435.5, 4, "99% C 1s", "DFT's"]], "BEB_cross_section_Å²": {"8 eV": 0.271, "10 eV": 0.946, "12 eV": 1.75, "15 eV": 3.07, "20 eV": 5.55, "30 eV": 8.64, "50 eV": 10.6, "70 eV": 10.6, "100 eV": 9.86, "200 eV": 7.36, "500 eV": 4.12, "1000 eV": 2.45}, "its_peak": {"eV": 60, "Å²": 10.7}, "BEB_rate_coefficient_for_Maxwellian_electrons_m³_per_s": {"kT = 2 eV": 1e-15, "kT = 3 eV": 5.3e-15, "kT = 5 eV": 2.4e-14, "kT = 10 eV": 9.5e-14}, "agreement": "Its first level, at 6.99 eV, is 2% above ωB97M-V's vertical ionisation energy without its spin–orbit shift. Its peak is 7% above that on Hartree–Fock's levels, and its rate at kT = 3 eV is 1% below theirs."}, "in_ωB97M-V": {"dipole_moment_D": 0.8, "mean_polarisability_Å³": 9.9}, "atoms_in_ωB97X-D3(BJ)_Å": "Ge 0.000 0.000 0.000; C -1.628 2.178 1.269; C -0.838 1.801 0.013; H -2.450 1.478 1.442; H -0.991 2.151 2.158; H -2.057 3.183 1.199; H -0.029 2.520 -0.176; H -1.472 1.854 -0.883", "run_times": ["ωB97X-D3(BJ) relaxations of a neutral species, with its vibrations, and its single points in four functionals and with spin–orbit coupling, and its ions at that structure, its Hartree–Fock orbitals and its dipole in small fields, in PySCF (8 atoms): 375 s on 4 vCPUs (AMD EPYC).", "ωB97X-D3(BJ) single points of a neutral and its cation, with the neutral's Hartree–Fock orbitals and G0W0 levels, in PySCF (8 atoms): 36 s on 4 vCPUs (Intel Xeon)."]}